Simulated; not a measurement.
{"formula": "Bi6MoO12", "space_group": "R-3", "property": "phonon spectrum", "method": {"name": "harmonic phonons by finite displacements in r²SCAN", "program": "Our DFT code for the forces and phonopy 4.13 for the interpolation, with our own scripts for the force constants and sums", "known_error": "In our tests of r²SCAN, 11 of 136 crystals with a measured structure had an imaginary mode, and in 7 crystals whose lowest mode was at 20i to 73i cm⁻¹, VASP's lay within 9 cm⁻¹ of it."}, "notes": ["The force constants are from frozen waves at 4 distinct wavevectors, on a superlattice that is at least 13 Å across.", "The LO–TO splitting is from Born charges and ε∞ found by perturbation theory in our DFT code with r²SCAN.", "The zone's boundary is listed only where a wave doubles the cell.", "The dispersion's lines are in the reciprocal axes of the conventional cell, and run from Γ up to the wave that doubles the primitive cell. A point with * is interpolated, which is least sure for the lowest branches, and can make a real mode imaginary. At ζ = 0 the longitudinal modes have their shift for that direction.", "A negative frequency is an imaginary one.", "Wavevectors q are in the reciprocal axes of the conventional cell. After ≡ comes the shortest equivalent one.", "The vibrations are calculated without spin–orbit coupling, which can shift them with such heavy atoms.", "The remaining notes are on the crystal's structure and ground state.", "With spin–orbit coupling a gap in r²SCAN is usually too narrow, so it needn't be nearer the real one than the gap without."], "caution": "Some of these results are doubtful; see the notes after them.", "values": {"has_imaginary_modes": true, "most_imaginary_frequency_cm-1": -26, "most_imaginary_at": "q = (1/2, 0, 1/2)", "highest_frequency_cm-1": 777, "optical_frequencies_at_gamma_cm-1": [57, 57, 69, 70, 70, 76, 94, 94, 95, 95, 95, 101, 127, 127, 136, 136, 144, 144, 160, 187, 195, 195, 223, 223, 226, 230, 230, 252, 252, 267, 274, 274, 290, 290, 308, 318, 318, 345, 369, 369, 385, 396, 478, 478, 478, 484, 498, 498, 516, 569, 569, 601, 601, 771], "frequencies_at_zone_boundary_cm-1": {"q = (1/2, 0, 1/2)": [-26, 15, 42, 48, 50, 52, 60, 67, 78, 82, 84, 89, 98, 106, 109, 123, 125, 139, 146, 148, 154, 165, 174, 181, 185, 197, 220, 223, 237, 240, 247, 271, 280, 285, 290, 295, 306, 327, 334, 338, 350, 371, 382, 388, 421, 466, 483, 484, 491, 494, 501, 542, 577, 590, 638, 638, 775], "q = (0, 1/2, 1) ≡ (1/2, 1/2, 0)": [32, 42, 50, 54, 57, 60, 61, 67, 76, 80, 86, 92, 100, 109, 116, 118, 127, 129, 131, 142, 145, 161, 181, 184, 195, 203, 218, 231, 248, 252, 253, 257, 273, 283, 288, 299, 300, 305, 315, 335, 347, 368, 377, 390, 424, 454, 478, 486, 493, 504, 508, 517, 580, 590, 611, 672, 777], "q = (0, 0, 3/2) ≡ (0, 1, 1/2)": [34, 34, 56, 60, 60, 61, 61, 72, 79, 84, 86, 86, 102, 102, 110, 110, 142, 144, 144, 154, 159, 172, 172, 176, 185, 185, 220, 220, 230, 243, 272, 272, 284, 284, 284, 293, 293, 296, 331, 351, 351, 371, 371, 389, 435, 440, 486, 486, 487, 500, 500, 522, 609, 609, 631, 631, 776]}, "dispersion_cm-1": {"(ζ, 0, 0)": {"ζ = 0": [0, 0, 0, 57, 65, 69, 70, 70, 76, 94, 94, 95, 95, 101, 118, 127, 136, 136, 139, 144, 144, 160, 187, 195, 195, 223, 223, 226, 230, 246, 252, 260, 267, 274, 274, 290, 305, 308, 318, 345, 369, 369, 385, 396, 420, 478, 478, 484, 484, 498, 498, 516, 569, 601, 601, 682, 771], "ζ = 3/4*": [38, 43, 45, 54, 58, 61, 66, 69, 78, 81, 86, 99, 106, 110, 115, 117, 119, 134, 136, 139, 146, 162, 183, 187, 189, 202, 207, 241, 244, 249, 252, 257, 273, 276, 286, 300, 302, 309, 326, 334, 349, 369, 372, 387, 420, 449, 480, 483, 497, 502, 512, 514, 583, 595, 619, 662, 776], "ζ = 3/2": [32, 42, 50, 54, 57, 60, 61, 67, 76, 80, 86, 92, 100, 109, 116, 118, 127, 129, 131, 142, 145, 161, 181, 184, 195, 203, 218, 231, 248, 252, 253, 257, 273, 283, 288, 299, 300, 305, 315, 335, 347, 368, 377, 390, 424, 454, 478, 486, 493, 504, 508, 517, 580, 590, 611, 672, 777]}, "(ζ, ζ, 0)": {"ζ = 0": [0, 0, 0, 57, 65, 69, 70, 70, 76, 94, 94, 95, 95, 101, 118, 127, 136, 136, 139, 144, 144, 160, 187, 195, 195, 223, 223, 226, 230, 246, 252, 260, 267, 274, 274, 290, 305, 308, 318, 345, 369, 369, 385, 396, 420, 478, 478, 484, 484, 498, 498, 516, 569, 601, 601, 682, 771], "ζ = 1/3*": [24, 39, 40, 55, 57, 61, 68, 71, 76, 81, 86, 96, 102, 108, 115, 120, 125, 128, 136, 143, 149, 157, 181, 188, 200, 204, 217, 232, 247, 249, 254, 256, 275, 282, 285, 292, 302, 307, 316, 328, 358, 365, 378, 390, 423, 460, 478, 485, 493, 496, 509, 517, 576, 596, 610, 675, 776], "ζ = 1/2": [32, 42, 50, 54, 57, 60, 61, 67, 76, 80, 86, 92, 100, 109, 116, 118, 127, 129, 131, 142, 145, 161, 181, 184, 195, 203, 218, 231, 248, 252, 253, 257, 273, 283, 288, 299, 300, 305, 315, 335, 347, 368, 377, 390, 424, 454, 478, 486, 493, 504, 508, 517, 580, 590, 611, 672, 777]}, "(0, 0, ζ)": {"ζ = 0": [0, 0, 0, 57, 57, 69, 70, 70, 79, 94, 94, 95, 95, 95, 127, 127, 136, 136, 143, 144, 160, 183, 195, 195, 202, 223, 223, 230, 230, 249, 252, 252, 274, 274, 290, 290, 308, 318, 318, 345, 369, 369, 370, 396, 404, 478, 478, 484, 486, 498, 498, 569, 569, 601, 601, 673, 771], "ζ = 3/4*": [45, 47, 47, 51, 51, 61, 62, 62, 82, 82, 84, 105, 107, 107, 118, 118, 129, 133, 133, 148, 149, 170, 179, 179, 191, 199, 199, 230, 230, 242, 262, 262, 277, 277, 299, 302, 302, 312, 331, 331, 350, 372, 372, 384, 414, 452, 481, 481, 496, 496, 513, 557, 581, 581, 633, 633, 777], "ζ = 3/2": [34, 34, 56, 60, 60, 61, 61, 72, 79, 84, 86, 86, 102, 102, 110, 110, 142, 144, 144, 154, 159, 172, 172, 176, 185, 185, 220, 220, 230, 243, 272, 272, 284, 284, 284, 293, 293, 296, 331, 351, 351, 371, 371, 389, 435, 440, 486, 486, 487, 500, 500, 522, 609, 609, 631, 631, 776]}}, "density_of_states": {"bin_width_cm-1": 40, "percent_of_modes": [3, 13, 11, 10, 8, 5, 9, 8, 5, 6, 2, 2, 9, 1, 3, 2, 2, 0, 0, 2], "percent_imaginary": 0.1}, "mean_frequency_cm-1": null, "zero_point_energy_meV_per_atom": null, "vibrational_entropy_J_per_K_mol_atoms": null, "isochoric_heat_capacity_J_per_K_mol_atoms": null}, "structure": {"cell": {"a": 10.407, "c": 9.354}, "sites": [["Bi", "18f", 0.0472, 0.2387, 0.6599], ["Mo", "3a", 0, 0, 0], ["O", "18f", 0.0412, 0.1694, 0.8837], ["O", "18f", 0.0397, 0.2001, 0.3861]], "relaxed_in": "r²SCAN", "starting_structure": "a calculated one from the Alexandria database"}, "ground_state": {"method": "r²SCAN", "program": "our DFT code", "energy_above_hull_meV_per_atom": 31, "magnetic_order": "none"}, "notes_on_the_results": {"notes": ["There are imaginary modes at 1 of the 4 wavevectors that were calculated. The lowest calculated mode is 26i cm⁻¹ at q = (1/2, 0, 1/2). It has 56% of its kinetic energy on O and 42% on Bi. O moves furthest. So the crystal would distort at 0 K, unless zero-point motion prevents it. Heat can make such a structure stable, which harmonic phonons can't show.", "The optical frequencies at Γ are without the shift of the longitudinal modes, which takes none above the highest.", "The sums over the modes don't count as values, since they need every mode to be real. With every imaginary mode taken as a real one of the same size, the sums over the zone give a mean frequency of 268 cm⁻¹, a zero-point energy of 49.8 meV per atom, and at 298 K an entropy of 27.9 and a heat capacity of 21.0 J/(K·mol of atoms). The lowest gap in the spectrum runs from 397 to 404 cm⁻¹.", "The remaining notes are on the crystal's structure and ground state.", "Without spin–orbit coupling, a wide gap in r²SCAN of an oxide of Bi is typically within about 10% of the measured edge of absorption."]}, "run_times": {"this_property": ["Our DFT code, r²SCAN single point (19 atoms, 128 k-points): 27 s on 4 vCPUs (AMD EPYC).", "Our DFT code, r²SCAN single point, 91 runs: from 19 s (19 atoms, 128 k-points) to 70 s (38 atoms, 64 k-points) on 16 vCPUs (AMD EPYC), summing to 74 min.", "Our DFT code, r²SCAN DFPT permittivity and Born charges with their ground state (19 atoms, 4×4×4 k-mesh, further k-points of its own for the field's response): 29 s on 16 vCPUs (AMD EPYC).", "phonopy, phonon spectrum and thermal properties from given force constants (19 atoms): 8 s on 4 vCPUs (Intel Xeon).", "phonopy, phonon density of states from given force constants (19 atoms): 2 s on 4 vCPUs (Intel Xeon).", "phonopy, phonon dispersion from given force constants (19 atoms): 2 s on 4 vCPUs (Intel Xeon).", "Together these used 20 vCPU-hours."]}}